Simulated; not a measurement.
{"formula": "Mn2WGe", "space_group": "I4/mmm", "property": "plasma frequency and Fermi velocity", "method": {"name": "r²SCAN", "program": "The DFT code and BoltzTraP2 26.3.1", "known_error": "In our tests on 28 metals, its plasma frequencies missed the measured ones by 13% in the median and were mostly too high, most of all in the magnets Fe and FeSn, at 1.7 and 2.6 times the measured."}, "notes": ["BoltzTraP2 interpolated the bands from 440 irreducible k-points. The sums over the Fermi surface are at 300 K, without spin–orbit coupling. The plasma frequency is Drude's, unscreened. All electrons are taken to have one mean free path λ, which isn't calculated. Correlations that make electrons heavier are left out.", "These are the figures of the magnetic order that is given, and can change much with that order.", "The remaining notes are on the crystal's structure and ground state.", "r²SCAN can give a metal moments that are too large, or that the real one lacks, and can choose the wrong order.", "r²SCAN's large moments on Mn made several metals' volumes over 5% too large in our tests."], "caution": "The crystal's structure or ground state is in some doubt; see the notes after the results.", "structure": {"cell": {"a": 3.736, "c": 8.122}, "sites": [["Mn", "4d", 0, 0.5, 0.25], ["W", "2a", 0, 0, 0], ["Ge", "2b", 0, 0, 0.5]], "relaxed_in": "r²SCAN", "starting_structure": "a calculated one from the Alexandria database"}, "values": {"plasma_frequency_eV": 3.26, "rms_fermi_velocity_1e5_m_per_s": 3.61, "resistivity_times_mean_free_path_1e-16_ohm_m2": 17.3, "lowest_plasma_frequency_eV": 3.15, "highest_plasma_frequency_eV": 3.48, "resistivity_times_mean_free_path_along_best_axis_1e-16_ohm_m2": 15.1, "resistivity_times_mean_free_path_along_worst_axis_1e-16_ohm_m2": 18.7}, "ground_state": {"method": "r²SCAN", "program": "dft", "energy_above_hull_meV_per_atom": 238, "magnetic_order": "antiferromagnetic"}, "notes_on_the_results": {"notes": ["The plasma frequency is 3.15 eV in the ab plane and 3.48 along c, with a root mean square of 3.26. On their own k-mesh, these sums have 0.44 states per eV and atom at the Fermi level.", "The resistivity times λ is 18.7 × 10⁻¹⁶ Ω m² in the ab plane and 15.1 along c, with a harmonic mean of 17.3.", "The remaining notes are on the crystal's structure and ground state.", "The crystal's relaxation began in space group Fm-3m with 4 atoms in the primitive cell, and didn't keep that symmetry.", "Against the structure on which the magnetic orders were first compared, the lowest one's relaxation strains the crystal by up to 24.3%."]}, "run_times": {"this_property": ["r²SCAN single point with band energies, 5 runs (8 atoms, 768 k-points, spin-polarised): from 10 s (bands at 75 k-points) to 20 s (bands at 320 k-points) on 16 vCPUs (AMD EPYC), summing to 75 s.", "BoltzTraP2, band interpolation and Boltzmann transport, 3 runs (8 atoms, 14 bands): from 5 s (75 irreducible k-points) to 7 s (440 irreducible k-points) on 4 vCPUs (Intel Xeon), summing to 17 s.", "Together these used 21 vCPU-minutes."]}}